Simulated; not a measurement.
{"formula": "PdV3O9", "space_group": "C2/c", "property": "refractive index and optical absorption", "method": {"name": "r²SCAN by independent particles, moved to HSE06's gap, without excitons, local fields, phonons or spin–orbit coupling", "program": "dft", "known_error": "We have no test on magnets, and in our tests on 54 other crystals with direct gaps over 1.2 eV, it missed the refractive index measured below the gap by 3% on average."}, "notes": ["The onsets share the error of HSE06's gap. In our one test on a magnet of a 4d or 5d metal HSE06's gap was about 2 eV wider than the measured one, and in 44 magnetic insulators of 3d metals it missed by 0.7 eV on average.", "The remaining notes are on the crystal's structure and ground state.", "r²SCAN can choose the wrong magnetic order, or give one to a crystal that really has none."], "caution": "Some of these results are doubtful; see the notes after them.", "structure": {"cell": {"a": 13.896, "b": 7.063, "c": 9.958, "beta": 125.1}, "sites": [["Pd", "4c", 0.25, 0.25, 0], ["V", "4e", 0, 0.4849, 0.25], ["V", "8f", 0.1191, 0.1125, 0.1762], ["O", "4a", 0, 0, 0], ["O", "8f", 0.0705, 0.34, 0.1895], ["O", "8f", 0.0981, 0.3818, 0.9106], ["O", "8f", 0.1572, 0.0107, 0.8387], ["O", "8f", 0.238, 0.1303, 0.1708]], "relaxed_in": "r²SCAN", "starting_structure": "a calculated one from the Alexandria database"}, "values": {"refractive_index_at_long_wavelengths": 2.33, "electronic_permittivity": 5.43, "refractive_index_at_589_nm": 2.86, "refractive_index_at_589_nm_by_polarisation": {"nearly perpendicular to the bc plane": 2.61, "along b": 2.8, "at 9° from c": 3.27}, "birefringence_at_long_wavelengths": 0.191, "birefringence_at_589_nm": 0.665, "abbe_number": null, "onset_of_direct_absorption_at_1_per_μm_eV": 1.72, "onset_above_band_gap_eV": 0.1, "onset_of_direct_absorption_at_10_per_μm_eV": 2.06, "direct_absorption_at_589_nm_per_μm": 17, "efficiency_of_an_ideal_solar_cell_0.5_μm_thick_by_direct_absorption_percent": 27.1}, "ground_state": {"method": "r²SCAN", "program": "dft", "energy_above_hull_meV_per_atom": 41, "magnetic_order": "antiferromagnetic"}, "notes_on_the_results": {"notes": ["Every transition is moved up by 1.11 eV, which makes the least direct gap 1.62 eV, as in HSE06. That is also its band gap.", "The transition across r²SCAN's least direct gap is forbidden or nearly so: its Kane energy 2|p|²/m is under 0.01 eV. The first transition at that point whose mean Kane energy is 1 eV or more lies 3.02 eV higher.", "Some polarisation reaches 1 per μm at 1.68 eV, and at 2.03 eV all of them do, a spread of 0.34 eV. The first polarisation lies along b and the last perpendicular to the bc plane, 90° apart.", "Up to 9 eV, the mean ε₂, smoothed by 0.1 eV, has peaks of 3.7 at 2.2 eV, 5.2 at 4.3 eV and 6.2 at 5.9 eV.", "Light of 589 nm lies above the direct gap, so the index there is the real part of a complex one, which we haven't tested and which can change fast with the wavelength. The mean index doesn't rise from 656 nm to 486, where it is 2.77 and 2.22, so it has no Abbe number.", "Sunlight (AM1.5G) offers 24.9 mA/cm² above the band gap of 1.62 eV, of which a film 500 nm thick on a mirror, with no reflection at its front, absorbs 22.3. With only the radiative loss of a perfect absorber with that gap, a film's efficiency would be 27.1%. That is as uncertain as the absorption near the edge.", "The shift exceeds the gap that it corrects, so the strength of the absorption near the edge is uncertain. Where that absorption is strong, the index is uncertain too, even at long wavelengths. In a magnet one shift for all transitions is crude, and those within an ion's own shell, which colour many such crystals, are missing.", "HSE06 can hold up moments and open a false gap in a compound of a 4d or 5d metal that is really a metal, as many ruthenates and molybdates are.", "The remaining notes are on the crystal's structure and ground state.", "Without a U, the gap in r²SCAN of a compound with moments on an open d shell can be several times too narrow."]}, "run_times": {"this_property": ["HSE06 single point with band energies (52 atoms, 12 k-points, bands at 6 k-points, spin-polarised): 1.9 min on 32 vCPUs (AMD EPYC).", "r²SCAN single point with independent-particle optics (52 atoms, 64 k-points, 467 bands, k·p interpolation between the k-points, spin-polarised): 5.7 min on 16 vCPUs (AMD EPYC).", "r²SCAN single point with independent-particle optics (52 atoms, 64 k-points, 1 k-point for the optics, 148 empty bands, spin-polarised): 4.0 min on 16 vCPUs (AMD EPYC).", "Together these used 3.6 vCPU-hours."]}}